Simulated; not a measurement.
{"formula": "Ni2VSn", "space_group": "C2/m", "property": "relaxed structure and ground state", "method": {"name": "PBE0", "program": "dft", "in_general": "The crystal is relaxed with density functional theory in a plane-wave PAW code, using PBE0, a hybrid functional with a quarter of exact exchange, with spin. DFT starts from a learned potential's guess (PET-MAD or PET-OMat) where that lies near the starting structure, and from the starting structure too where the guess goes far. A few collinear magnetic orders are tried wherever a moment survives, and the relaxation keeps the starting symmetry unless such an order lowers it. All this is at 0 K, for perfectly ordered crystals, without zero-point energy, spin–orbit coupling, a Hubbard U or long-range dispersion forces. Here r²SCAN relaxes each crystal first and searches its magnetic orders. PBE0 then relaxes it again on a coarser k-mesh, and its energy is corrected to the usual mesh by the change that r²SCAN shows between the two. In HSE06, where we tested it, that leaves an error of about 2 meV per atom in an insulator, and up to 20 in a metal. Where both functionals give a crystal no moments and a gap of over 0.15 eV, and r²SCAN shows that the coarser mesh displaces its structure, that is corrected in the same way.", "caveats": ["Elemental Ni's magnetic order and energy are in doubt, since its d orbitals have several states. In our tests in HSE06, a ferromagnet of lower symmetry lay 0.05 eV per atom below the cubic one that was compared.", "In a magnetic alloy or element, PBE0 has several states of the d orbitals, and one of lower symmetry may lie below this one. In our tests in HSE06 one did in four of eight such metals, by 0.04 to 0.21 eV per atom. Opposed spins can themselves lower the symmetry and reach such a state, so the difference between the two orders may be off by as much."]}, "notes": ["In a magnetic alloy or element, PBE0 has several states of the d orbitals, and one of lower symmetry may lie below this one. In our tests in HSE06 one did in four of eight such metals, by 0.04 to 0.21 eV per atom. Opposed spins can themselves lower the symmetry and reach such a state, so the difference between the two orders may be off by as much.", "PBE0 began from r²SCAN's result, and ran on a coarser k-mesh. Its energy is corrected to the usual mesh by the change that r²SCAN shows between the two, which in a metal leaves it uncertain by 5 to 20 meV per atom.", "Elemental Ni's magnetic order and energy are in doubt, since its d orbitals have several states. In our tests in HSE06, a ferromagnet of lower symmetry lay 0.05 eV per atom below the cubic one that was compared."], "structure": {"cell": {"a": 7.562, "b": 4.177, "c": 7.576, "beta": 112.84}, "sites": [["Ni", "4i", 0.1245, 0, 0.3738], ["Ni", "4i", 0.374, 0, 0.1251], ["V", "4i", 0.2527, 0, 0.7512], ["Sn", "2a", 0, 0, 0], ["Sn", "2d", 0, 0.5, 0.5]], "relaxed_in": "PBE0", "starting_structure": "a measured one from the Crystallography Open Database", "before_relaxation": {"space_group": "Fm-3m", "cell": {"a": 6.035}, "sites": [["Ni", "8c", 0.25, 0.25, 0.25], ["V", "4a", 0, 0, 0], ["Sn", "4b", 0.5, 0.5, 0.5]]}}, "values": {"volume_Å3_per_atom": 13.78, "density_g_per_cm3": 8.65, "band_gap_eV": 0.0, "magnetic_order": "antiferromagnetic", "net_spin_moment_μB_per_formula_unit": 0.0, "largest_atomic_spin_moment_μB": 2.04}, "measured": ["Measured at an unlisted temperature, in space group Fm-3m: a = 6.035 Å (Dopovidi Akademii Nauk Ukrains'koi RSR, page 1606, 1963; COD 1522212). The relaxed volume is 0.3% larger. The relaxed crystal is less symmetric than the measured one: its cell's shape differs by strains of up to 4.3%, and its atoms are displaced by up to 0.02 Å. The measured crystal has half as many atoms in its primitive cell."], "notes_on_the_results": {"notes": ["Relaxed Ni₂VSn: space group C2/m, which is within 0.1 Å of space group I4/mmm, 8 atoms in the primitive cell, 13.78 Å³ per atom, 8.65 g/cm³", "The crystal began in space group Fm-3m with 4 atoms in the primitive cell, and lost some of that symmetry.", "Neighbours: Ni1 has 4 V (2 at 2.61, 1 at 2.63 and 1 at 2.64 Å), 4 Sn (1 at 2.61 and 3 at 2.62 Å) and 4 Ni (2 at 2.95 and 2 at 2.97 Å). Ni2 has 4 V (1 at 2.61 and 3 at 2.62 Å), 4 Sn (1 at 2.61 and 3 at 2.62 Å) and 4 Ni at 2.95 Å. V has 8 Ni at 2.61 to 2.64 Å and 6 Sn at 2.95 to 3.16 Å. Sn1 has 8 Ni (4 at 2.61 and 4 at 2.62 Å) and 6 V (4 at 2.95 and 2 at 3.16 Å). Sn2 has 8 Ni at 2.62 Å and 6 V (4 at 2.97 and 2 at 3.14 Å).", "Formation energy: −0.321 eV per atom, from fcc Ni (space group Fm-3m, antiferromagnetic in the lowest state that our search found in PBE0, unlike the real metal), bcc V (space group Im-3m) and grey Sn (space group Fd-3m).", "Magnetism: antiferromagnetic, with no net moment. Spins are parallel out to 4.18 Å, and opposed in all of the V–V pairs at 4.22 Å and in 3/4 at 4.32 Å. The moments within atomic spheres, whose radii are about 0.4 of each atom's shortest bond and so grow with it, are V ±2.04, Sn1 ±0.05 μB. r²SCAN searched the magnetic orders from eight collinear starts, and its best with opposed spins was then relaxed in PBE0, as were parallel spins. In PBE0 it lies 202 meV per V below them, give or take 80 on these k-meshes. In r²SCAN itself, the best order with opposed spins lies 52 meV per V below parallel spins.", "r²SCAN had relaxed the crystal to 13.62 Å³ per atom.", "Band gap (PBE0): none, so it is a metal."]}, "run_times": {"this_calculation": ["r²SCAN single point, 10 runs: from 4 s (4 atoms, 8×8×8 k-mesh, light settings) to 28 s (16 atoms, 128 k-points, spin-polarised, light settings) on 4 vCPUs, summing to 2.3 min.", "r²SCAN single point, 6 runs (spin-polarised): from 14 s (16 atoms, 128 k-points, light settings) to 1.7 min (16 atoms, 432 k-points) on 16 vCPUs, summing to 4.2 min.", "r²SCAN relaxation (4 atoms, 9×9×9 k-mesh, spin-polarised, 4 steps): 9 s on 4 vCPUs (AMD EPYC).", "r²SCAN relaxation, 3 runs (spin-polarised): from 11 s (4 atoms, 16×16×16 k-mesh, 4 steps) to 46 s (16 atoms, 200 k-points, 7 steps) on 16 vCPUs, summing to 68 s.", "PBE0 single point, 2 runs (16 atoms, 128 k-points, spin-polarised): 20 to 47 min each on 32 vCPUs.", "PBE0 single point, 2 runs (4 atoms, 8×8×8 k-mesh, spin-polarised): 2.7 to 5.1 min each on 16 vCPUs.", "PBE0 relaxation (16 atoms, 128 k-points, spin-polarised, 5 steps): 2.4 h on 32 vCPUs (Intel Xeon).", "PBE0 relaxation (4 atoms, 8×8×8 k-mesh, spin-polarised, 4 steps): 3.3 min on 16 vCPUs (AMD EPYC).", "Together these used 117 vCPU-hours."]}}